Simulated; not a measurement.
{"series": "Exchange of hydroxide, oxide or water for C₂H₅NO₂, to give V(V) with 1 × glycinate, at a net charge of q", "what_changes": "the net charge q, by protons", "about": "These values are gathered from the members' own records, and the series may have further members that aren't given here. A pair of members is compared in the methods that have both. The methods disagree on it if two put it in opposite orders, each by more than any stated margin, and it's otherwise too close to tell if one is within that margin. Signs are counted likewise. A percentage is null where the mean size is within the margin. Agreement between methods doesn't show that they're right.", "quantities": [{"quantity": "log₁₀ K of exchange, with 12 outer waters", "methods_and_checks": ["Single points in def2-TZVPD and SMD water, with any CCSD(T) in a local approximation (DLPNO) and near its basis limit, on B3LYP-D4's structures and vibrations of the lowest forms that a learned potential proposed, at 25 °C. Any CCSD(T) has ωB97M-V's outer waters. All methods share their arrangements, which scatter by about 6 kJ/mol a solute, so small differences between members may be chance. We found too few measured constants of this sort to check it. As a rough guide, this is the check of our binding constants. Against 553 binding constants that were measured, or follow from measured constants, ωB97M-V's values with 12 outer waters were 2.5 powers of ten off on average (50% of their mean size), with a mean error of +1.8.", "The local approximation can err more for a metal's oxo ions than for other species. On seven such reactions it was within 0.04 eV of canonical CCSD(T) for four, and off by 1.0, 2.2 and 2.3 powers of ten for the rest, the last being for HMnO₄'s pKa with no outer waters, which it puts at −2.0 against the canonical −4.3 (about 50% off)."], "members": [{"member": "q = +1", "note": "[VO₂(H₂O)₄]⁺ + C₂H₅NO₂ ⇌ [VO(C₂H₅NO₂)(OH)₂(H₂O)₂]⁺ + H₂O.", "ωB97M-V": 0.8, "PBE0-D3(BJ)": 0.2, "r²SCAN-D4": 0.4}, {"member": "q = 0", "note": "[VO(OH)₃] + C₂H₅NO₂ ⇌ [VO₂(C₂H₄NO₂)(H₂O)] + H₂O. Its record lists a doubt.", "ωB97M-V": 1.9, "PBE0-D3(BJ)": -0.7, "r²SCAN-D4": -1.5}, {"member": "q = −1", "note": "[VO₂(OH)₂]⁻ + C₂H₅NO₂ ⇌ [VO₂(C₂H₄NO₂)(OH)]⁻ + H₂O. Its record lists a doubt.", "ωB97M-V": -1.8, "PBE0-D3(BJ)": -3.2, "r²SCAN-D4": -3.7}]}, {"quantity": "log₁₀ K of exchange, with no outer waters", "methods_and_checks": ["Single points in def2-TZVPD and SMD water, with any CCSD(T) in a local approximation (DLPNO) and near its basis limit, on B3LYP-D4's structures and vibrations of the lowest forms that a learned potential proposed, at 25 °C. Each species' form was chosen by ωB97M-V, allowing for outer waters, and so needn't be its lowest without them, or in another method. We found too few measured constants of this sort to check it. As a rough guide, this is the check of our binding constants. Against 553 binding constants that were measured, or follow from measured constants, ωB97M-V's values with no outer waters were 9.3 powers of ten off on average (185% of their mean size), with a mean error of +9.3.", "The local approximation can err more for a metal's oxo ions than for other species. On seven such reactions it was within 0.04 eV of canonical CCSD(T) for four, and off by 1.0, 2.2 and 2.3 powers of ten for the rest, the last being for HMnO₄'s pKa with no outer waters, which it puts at −2.0 against the canonical −4.3 (about 50% off)."], "members": [{"member": "q = +1", "note": "[VO₂(H₂O)₄]⁺ + C₂H₅NO₂ ⇌ [VO(C₂H₅NO₂)(OH)₂(H₂O)₂]⁺ + H₂O.", "ωB97M-V": 5.4, "PBE0-D3(BJ)": 6.0, "r²SCAN-D4": 7.1, "LC-ωPBE-D3(BJ)": 5.0, "CCSD(T)": 0.0}, {"member": "q = 0", "note": "[VO(OH)₃] + C₂H₅NO₂ ⇌ [VO₂(C₂H₄NO₂)(H₂O)] + H₂O. Its record lists a doubt.", "ωB97M-V": 1.0, "PBE0-D3(BJ)": 0.0, "r²SCAN-D4": -0.8, "LC-ωPBE-D3(BJ)": 1.3}, {"member": "q = −1", "note": "[VO₂(OH)₂]⁻ + C₂H₅NO₂ ⇌ [VO₂(C₂H₄NO₂)(OH)]⁻ + H₂O. Its record lists a doubt.", "ωB97M-V": 0.7, "PBE0-D3(BJ)": 0.2, "r²SCAN-D4": 0.1, "LC-ωPBE-D3(BJ)": 0.7}]}, {"quantity": "the product's shortest bond from the centre to that ligand, in Å", "methods_and_checks": ["B3LYP-D4 in C-PCM water, with no outer waters. Each species' form was chosen by ωB97M-V, allowing for outer waters, and so needn't be its lowest without them, or in another method."], "members": [{"member": "q = +1", "note": "In [VO(C₂H₅NO₂)(OH)₂(H₂O)₂]⁺.", "B3LYP-D4": 2.0}, {"member": "q = 0", "note": "In [VO₂(C₂H₄NO₂)(H₂O)].", "B3LYP-D4": 1.969}, {"member": "q = −1", "note": "In [VO₂(C₂H₄NO₂)(OH)]⁻.", "B3LYP-D4": 2.042}]}]}